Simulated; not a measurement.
{"formula": "LaBi3Se6", "space_group": "P2_1/m", "property": "point defect", "of": {"defect": "Bi vacancy", "site": ["Bi", "2e", 0.3385, 0.25, 0.4434]}, "method": {"name": "r²SCAN+rVV10 supercell at one k-point, searched from several starting structures in PBEsol, corrected for its size, and set against HSE06's band edges", "program": "VASP 6.6.1, with our DFT code for the band edges and the permittivity, and pydefect 0.10.1 for the correction"}, "notes": ["Charges from +3 to −3 were calculated, in a supercell of 60 atoms whose images lie 12.1 Å apart. There, at one mean-value k-point, away from Γ, VASP relaxed 42 defect structures with PBEsol, and then, with r²SCAN+rVV10, the best at each charge that the defect held. A relaxation stops, often at its first step in the second functional, once it is predicted to gain under 4 meV more in the first or 8 meV in the second, and that gain is counted. One that runs out of steps may have up to 50 meV left. The size correction (after Kumagai and Oba) uses a static permittivity of 24 to 43 by axis. Of three sites it is on the one that is lowest at a charge of −3, by 0.04 and 0.35 eV in PBEsol. Its other charges were started only there, and on another site its levels may differ.", "The remaining notes are on the crystal's structure and ground state.", "Without spin–orbit coupling, the gap in r²SCAN+rVV10 of a compound of Pb, Bi or Po can be far wider than the real one, as it is in PbTe and Bi₂Te₃.", "With spin–orbit coupling a gap in r²SCAN+rVV10 is usually too narrow, so it needn't be nearer the real one than the gap without."], "caution": "Some of these results are doubtful; see the notes after them.", "values": {"host_band_gap_eV": 1.57, "stable_charges": [3, 1, -3], "further_charges_may_be_stable": true, "transition_levels": [{"charges": "+3/+1", "above_valence_band_eV": 0.06, "below_conduction_band_eV": 1.51}, {"charges": "+1/-3", "above_valence_band_eV": 0.46, "below_conduction_band_eV": 1.11}], "formation_energy_with_fermi_level_at_valence_band_top_eV": {"+3": 1.67, "+2": 1.77, "+1": 1.8, "-1": 2.87, "-2": 3.54, "-3": 3.64}, "formation_energy_with_fermi_level_in_mid_gap_eV": 1.28, "growth_for_these_energies": {"favours_the_defect": "most", "chemical_potentials_from_elements_at_0_K_eV": {"Bi": -0.32}, "in_equilibrium_with": ["solid Bi₂Se₃ from the Materials Project", "solid La₂Se₃ (structure by analogy)", "solid La₁₀Se₁₉ from the Materials Project"]}, "opposite_growth": {"chemical_potentials_from_elements_at_0_K_eV": {"Bi": 0.0}, "in_equilibrium_with": ["elemental Bi"], "adds_to_formation_energy_eV": 0.32}}, "structure": {"cell": {"a": 12.213, "b": 4.164, "c": 12.117, "beta": 108.36}, "sites": [["La", "2e", 0.1918, 0.25, 0.0419], ["Bi", "2e", 0.3385, 0.25, 0.4434], ["Bi", "2e", 0.5978, 0.25, 0.1505], ["Bi", "2e", 0.9711, 0.25, 0.6905], ["Se", "2e", 0.1193, 0.25, 0.4758], ["Se", "2e", 0.2439, 0.25, 0.8015], ["Se", "2e", 0.5723, 0.25, 0.3958], ["Se", "2e", 0.6065, 0.25, 0.9229], ["Se", "2e", 0.7701, 0.25, 0.7508], ["Se", "2e", 0.9669, 0.25, 0.1111]], "relaxed_in": "r²SCAN+rVV10", "starting_structure": "a calculated one from the Alexandria database"}, "ground_state": {"method": "r²SCAN+rVV10", "program": "our DFT code", "energy_above_hull_meV_per_atom": 3, "magnetic_order": "none"}, "notes_on_the_results": {"notes": ["Aligned by the mean electrostatic potential, HSE06's valence-band top lies 0.18 eV below r²SCAN+rVV10's, and its conduction-band bottom 0.10 eV above r²SCAN+rVV10's, whose gap is 1.29 eV with the supercell's settings. These values leave out spin–orbit coupling, which narrows the ground state's gap by 0.72 eV. Unless it is said below, a deep level stays put while those edges move, so its depth changes by that edge's shift.", "The level (+3/+1) takes more than one electron at once, but there the charge +2 lies 0.04 eV higher, so near that a negative U isn't shown. The level (+1/−3) takes more than one electron at once (negative U), and there the charge 0 lies 0.61 eV higher by a hydrogen-like estimate, −1 lies 0.16 eV higher and −2 lies 0.36 eV higher.", "At a charge of −3, its 6 nearest Se (at first 2.83 to 3.11 Å away) move about 0.05 Å inwards. At a charge of +1, one Se atom nearby moves 2.5 Å, into the empty site, and then has 2 Se at 2.41 Å. At a charge of +3, one Se atom nearby moves 3.4 Å, into the empty site, and then has 3 Se at 2.38 to 2.46 Å.", "At a charge of −1 it or the atoms near it can rearrange, but the best such structure that was found misses being stable by 0.16 eV where it comes nearest: its 6 nearest Se (at first 2.83 to 3.11 Å away) move by up to 0.2 Å outwards and 0.9 Å inwards, and two Se have formed a bond of 2.41 Å.", "These energies put the crystal 3 meV per atom above its competing phases of other formulas, which is within the functional's error, so it is taken as level with them, which narrows the chemical potentials' range or fixes them.", "At a charge of −1 or above, the vacancy's holes can bond the anions around it in many ways. So further starting structures brought those anions together, or moved one towards the empty site. The most promising new structures, if any, were also relaxed in r²SCAN+rVV10, and count where it finds them clearly lower. A still lower one isn't ruled out. That near the valence-band top, and at so high a charge, (+3/+1) may not lie in the gap at all, given the error of the correction for the cell's size.", "With the Fermi level less than 0.36 eV below the conduction-band bottom its energy is below zero, so it would form until it had pushed the Fermi level back.", "The level (+3/+1) lies inside r²SCAN's own valence band, and would leave the gap if it moved with that edge to HSE06's. At a charge of +3 it has in effect become Se on Bi's site beside a vacancy of Se. No barrier to that change was calculated, so a plain vacancy may persist, with other levels. Only the nearest neighbours are listed, so longer bonds may be left out.", "The remaining notes are on the crystal's structure and ground state.", "The ground state's band edges weren't searched for again with spin–orbit coupling, so its gap with that may be too wide."], "on_the_method": {"known_error": "This sort of defect wasn't checked systematically, but donors' levels deeper than 0.1 eV were 0.4 eV from measured ones on average, and anion vacancies' 0.6 eV; formation energies were 0.5 eV off for Schottky and Frenkel pairs, nearly all in halides, and a like calculation of neutral oxygen vacancies was 0.8 eV off."}}, "run_times": {"this_property": ["Our DFT code, r²SCAN single point (20 atoms, 18 k-points): 16 s on 4 vCPUs (AMD EPYC).", "Our DFT code, r²SCAN single point (20 atoms, 81 k-points): 19 s on 16 vCPUs (Intel Xeon).", "Our DFT code, r²SCAN single point with band energies, 2 runs (20 atoms, 18 k-points): 16 s (bands at 34 k-points) and 33 s (bands at 67 k-points) on 16 vCPUs (AMD EPYC).", "Our DFT code, r²SCAN single point with band energies, 2 runs (20 atoms): 26 s (18 k-points, bands at 11 k-points) and 33 s (36 k-points, bands at 4 k-points) on 4 vCPUs (AMD EPYC).", "Our DFT code, HSE06 single point with band energies (20 atoms, 36 k-points, bands at 4 k-points): 94 min on 32 vCPUs (AMD EPYC).", "Our DFT code, r²SCAN DFPT Γ-point phonons, permittivity and Born charges with their ground state (20 atoms, 48 k-points, further k-points of its own for the field's response): 6.4 min on 16 vCPUs (AMD EPYC).", "pydefect, finite-size charge corrections, 50 runs: 2 to 4 s each on 4 vCPUs, summing to 2.2 min.", "Its runs, timed or not, include those on the perfect crystal, and any on an element, but not those behind its hull of competing phases."]}}